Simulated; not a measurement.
{"formula": "MgB2C2", "space_group": "Pnnm", "property": "effective masses", "method": {"name": "r²SCAN without spin–orbit coupling or phonons, as the bare bands' conductivity masses, averaged over each edge's carriers at 300 K", "program": "The DFT code and BoltzTraP2 26.3.1", "known_error": "In our tests against HSE06 with spin–orbit coupling, r²SCAN's mean masses were 8% off for the electrons of 12 semiconductors and 13% off for the holes of nine, which were mostly too light."}, "notes": ["A carrier's mass is the harmonic mean over directions.", "The distance to the next band is the least at one k-point, among the states within 0.1 eV of the edge.", "Coordinates of k are in the reciprocal axes of the conventional cell.", "The remaining notes are on the crystal's structure and ground state.", "The gap in r²SCAN is typically 20 to 30% too narrow, by our tests."], "structure": {"cell": {"a": 4.617, "b": 7.204, "c": 2.766}, "sites": [["Mg", "2a", 0, 0, 0], ["B", "4g", 0.3817, 0.23, 0], ["C", "4g", 0.287, 0.7205, 0]], "relaxed_in": "r²SCAN", "starting_structure": "a calculated one from the Materials Project"}, "values": {"electron_mass_mₑ": 0.63, "electron_masses_by_direction_mₑ": {"along a": 0.33, "along c": 0.77, "along b": 2.5}, "electron_density_of_states_mass_mₑ": 1.6, "effective_density_of_conduction_states_at_300_K_per_cm3": 5.2e+19, "conduction_bottom_at": "near k = (0, 0, 0.26)", "distance_to_the_next_conduction_band_eV": 0.15, "hole_mass_mₑ": 0.88, "hole_masses_by_direction_mₑ": {"along c": 0.66, "along a": 0.69, "along b": 2.3}, "hole_density_of_states_mass_mₑ": 0.96, "effective_density_of_valence_states_at_300_K_per_cm3": 2.4e+19, "valence_top_at": "Γ", "distance_to_the_next_valence_band_eV": 0.19}, "ground_state": {"method": "r²SCAN", "program": "dft", "energy_above_hull_meV_per_atom": 0, "magnetic_order": "none"}, "run_times": {"this_property": ["r²SCAN single point with band energies (10 atoms, 96 k-points, bands at 117 k-points): 5 s on 4 vCPUs (AMD EPYC).", "r²SCAN single point with band energies, 4 runs (10 atoms, 96 k-points): from 3 s (bands at 254 k-points) to 5 s (bands at 320 k-points) on 16 vCPUs (AMD EPYC), summing to 16 s.", "BoltzTraP2, band interpolation and Boltzmann transport (10 atoms, 6 bands, 627 irreducible k-points): 8 s on 4 vCPUs (AMD EPYC).", "Together these used 5.1 vCPU-minutes."]}}